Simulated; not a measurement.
{"material": "amorphous SiO₂/largely crystalline HfO₂ with an oxide layer of 75% In and 25% Mg", "family": "dipole layers between amorphous silica and largely crystalline hafnia", "design": {"dopant": "Mg", "codopant": "In", "share": 75}, "added_cations_1e14_per_cm2": {"In": 5.44, "Mg": 1.81}, "method": "Learned potentials made this structure. NEP89 quenched the two films, and PET-MAD relaxed them, and then, with every mass set to 25 u, melted the middle of the stack at 5000 K, held it at 3200 K for 4.5 ps, cooled it to 1400 K in 9 ps and then to 100 K, and relaxed it. r²SCAN at 500 eV (PAW, Γ point, dipole correction) then relaxed it for up to 12 steps, towards 0.12 eV/Å. Atoms tagged 0 stayed where the potentials put them, and those tagged 2 moved as one body. The undoped stacks' and crystalline oxides' values were calculated beforehand in the DFT code, with the same PAW files. A threshold shift is the vacuum step of a blank, which is the same stack with a layer of HfO₂, less this stack's.", "check_against_measurements": "This method missed its check: for six elements, differences between mean shifts were 0.32 V off, where 0.25 was allowed and predicting no change gives 0.44. That supports a large change's direction, and not its size. The other quantities are unchecked. No measured shift was compared for In.", "limits": "There is no silicon channel, gate metal or fixed charge, and the layer was put at the interface by hand. The potentials have no explicit long-range electrostatics. PET-MAD's energies favour large dipoles more than r²SCAN's do, so it probably exaggerates differences between layers. The slab's free faces can set its gap. The melt's height is fixed by an assumed volume for each oxide, which the added thickness mostly repeats.", "note": "This is one small glass. Its step scatters from glass to glass by 0.6 to 1.2 V, depending on the layer, so only the mean of many is a prediction. A state's shares are as the DFT code divides it among the atoms, and another division would give other shares.", "zero_of_the_shifts": "The blank only adds HfO₂ to HfO₂, which should shift nothing, yet its vacuum step lies 0.26 ± 0.05 V from that of the stack with no layer, for an unknown cause. So the zero of these shifts is unsure by about that much, and those from the blank were mostly more negative than the measured ones.", "threshold_shift_of_all_cells_V": {"mean": -0.276, "standard_error": 0.065, "cells": 128, "mean_from_the_stack_with_no_layer": -0.012}, "r2SCAN": {"vacuum_step_hafnia_less_silica_eV": -1.155, "slab_gap_eV": 2.629, "highest_filled_state_shares": {"O": 0.95, "Si": 0.0, "Hf": 0.05, "In": 0.0, "Mg": 0.0}, "lowest_empty_state_shares": {"O": 0.53, "Si": 0.01, "Hf": 0.04, "In": 0.42, "Mg": 0.01}, "threshold_shift_V": 0.204, "largest_force_left_eV_per_angstrom": 0.188, "dopants": {"In": {"effective_coordination_number": 4.72, "oxygen_bond_angstrom": 2.121, "share_of_its_oxygens_on_Si": 0.29, "share_of_its_oxygens_on_Hf": 0.71}, "Mg": {"effective_coordination_number": 3.4, "oxygen_bond_angstrom": 2.005, "share_of_its_oxygens_on_Si": 0.33, "share_of_its_oxygens_on_Hf": 0.56}}, "Si_O_Si_bridges": 45, "oxygens_on_one_Si": 7, "O_O_bonds": 0}, "structure_from_the_learned_potentials": {"cell_angstrom": [10.5, 10.5, 29.0], "elements": "O O O O Si O O Si O O O Si O O Si O O Si O O O O O O O O O O Si O Si O Si O O Si O Si O O O O Si O Si O O Si O O Si Si Si O O Si O O O O O Si Si O Si Si O Si Si Si O O O O O O O O O O Hf Hf Hf Hf Hf O Hf O O Hf Hf O O O O O O O O Hf O O O Hf Hf O Hf O O Hf Hf O Hf O O Hf O O O O O O Hf O O Hf Hf Hf O O Hf Hf Hf O Hf O O O O O O O O O O O O O In O O O In O In In In O O Mg Mg O In", "tags": "0100001010110000100011001011011001110111011010101010100011111110001101102121212122212111221212222211221212211112222121111221121121112222111112211111111111111111111", "positions_angstrom": [[1.927, 1.31, 7.811], [8.064, 9.413, 12.741], [3.949, 4.829, 6.04], [0.362, 1.265, 5.69], [1.901, 1.433, 6.178], [4.692, 8.739, 5.556], [6.685, 6.598, 12.277], [2.369, 4.428, 6.17], [1.46, 1.899, 12.108], [0.579, 6.617, 7.614], [0.606, 6.911, 11.77], [4.142, 2.674, 14.727], [9.398, 4.539, 7.391], [5.057, 4.369, 8.24], [8.849, 8.543, 6.236], [2.846, 0.21, 5.664], [0.529, 9.403, 12.201], [0.757, 1.27, 8.927], [10.086, 7.746, 5.514], [2.122, 8.178, 6.035], [9.375, 0.957, 11.825], [8.904, 5.303, 11.714], [7.41, 8.107, 5.603], [7.438, 3.297, 8.616], [5.593, 3.232, 10.673], [5.612, 6.641, 6.849], [4.843, 7.935, 9.724], [2.539, 8.516, 10.757], [5.364, 5.053, 6.81], [0.898, 4.394, 11.96], [4.346, 2.909, 11.641], [6.166, 9.104, 7.674], [8.04, 3.655, 7.139], [3.062, 3.625, 10.95], [0.068, 5.299, 9.699], [9.013, 8.462, 9.385], [9.86, 1.13, 8.123], [0.489, 0.595, 11.955], [4.177, 1.318, 11.718], [0.802, 2.764, 9.696], [2.357, 2.89, 5.616], [8.346, 9.82, 10.007], [7.625, 6.152, 11.101], [6.804, 4.389, 6.329], [1.515, 3.135, 11.092], [1.598, 4.3, 7.625], [4.825, 9.242, 11.916], [5.981, 8.136, 6.366], [6.7, 0.703, 11.581], [1.528, 5.65, 5.415], [5.208, 0.178, 11.241], [9.491, 1.085, 6.536], [6.188, 4.027, 9.382], [8.904, 10.156, 6.084], [3.611, 9.394, 7.862], [0.962, 7.053, 6.096], [4.243, 3.52, 13.204], [0.098, 8.412, 9.7], [8.327, 7.32, 10.254], [0.88, 0.339, 10.248], [6.784, 5.372, 9.985], [8.131, 10.47, 11.484], [4.031, 7.96, 11.156], [8.875, 8.168, 7.81], [4.966, 9.235, 8.753], [0.256, 5.11, 8.129], [3.87, 6.626, 11.959], [10.431, 5.523, 11.278], [3.306, 9.262, 6.262], [0.983, 8.327, 11.032], [5.135, 0.064, 9.633], [8.444, 2.309, 6.316], [2.666, 6.46, 23.523], [0.901, 8.179, 17.849], [2.661, 1.21, 23.526], [7.943, 10.498, 18.209], [6.163, 8.9, 23.581], [2.597, 0.009, 19.885], [4.41, 1.25, 21.571], [2.853, 7.806, 19.347], [9.664, 5.088, 22.051], [4.414, 2.503, 23.156], [0.915, 7.752, 23.153], [8.347, 6.52, 16.121], [7.912, 7.753, 23.153], [9.795, 5.182, 15.985], [1.032, 6.619, 19.384], [9.669, 2.532, 19.188], [7.913, 1.252, 21.571], [0.914, 2.502, 23.154], [9.612, 4.086, 17.91], [2.664, 8.9, 23.585], [8.715, 7.79, 14.644], [0.915, 3.974, 21.765], [0.91, 1.251, 21.569], [2.664, 3.651, 23.583], [9.662, 6.457, 23.523], [7.911, 6.502, 21.568], [7.876, 2.955, 16.915], [2.613, 9.395, 18.076], [6.162, 6.459, 23.523], [9.664, 3.648, 23.577], [0.9, 0.306, 17.866], [2.666, 10.338, 22.056], [6.069, 9.526, 18.206], [6.163, 1.21, 23.526], [6.163, 5.089, 22.052], [2.595, 2.526, 19.198], [8.268, 7.881, 17.621], [7.908, 6.638, 19.464], [4.289, 1.522, 19.491], [7.913, 9.225, 21.765], [6.164, 10.339, 22.056], [9.664, 8.897, 23.577], [6.164, 3.65, 23.58], [0.916, 1.524, 19.502], [4.411, 6.5, 21.566], [6.12, 7.83, 19.278], [9.674, 7.81, 19.709], [5.73, 2.724, 18.792], [6.194, 5.369, 19.953], [4.413, 3.973, 21.766], [4.413, 7.751, 23.153], [4.357, 0.235, 17.938], [4.72, 1.224, 14.437], [7.914, 2.503, 23.154], [1.058, 1.077, 15.784], [6.093, 4.045, 17.422], [4.414, 9.223, 21.767], [2.702, 5.408, 19.986], [9.73, 9.296, 18.336], [4.413, 6.446, 19.467], [9.665, 10.338, 22.054], [0.917, 9.225, 21.767], [2.664, 5.088, 22.053], [7.913, 3.975, 21.764], [6.025, 0.145, 19.922], [2.548, 2.641, 15.197], [7.822, 5.28, 17.85], [4.659, 5.521, 17.664], [2.452, 10.141, 15.999], [9.664, 1.206, 23.526], [0.912, 6.499, 21.569], [0.366, 2.797, 16.672], [9.65, 10.463, 15.994], [6.457, 10.038, 16.139], [9.592, 5.272, 19.777], [0.919, 5.182, 17.962], [9.7, 9.472, 14.085], [9.833, 0.018, 19.958], [5.058, 3.449, 15.82], [4.848, 8.189, 14.449], [6.738, 7.95, 13.72], [6.521, 6.17, 15.505], [1.457, 4.524, 16.015], [4.466, 6.669, 15.873], [4.459, 9.973, 15.425], [2.825, 5.644, 14.952], [0.465, 0.607, 13.853], [8.056, 1.331, 19.643], [3.11, 5.302, 13.012], [4.325, 8.401, 17.181], [7.868, 1.014, 16.359]]}, "structure_after_r2SCAN": {"cell_angstrom": [10.5, 10.5, 29.0], "elements": "O O O O Si O O Si O O O Si O O Si O O Si O O O O O O O O O O Si O Si O Si O O Si O Si O O O O Si O Si O O Si O O Si Si Si O O Si O O O O O Si Si O Si Si O Si Si Si O O O O O O O O O O Hf Hf Hf Hf Hf O Hf O O Hf Hf O O O O O O O O Hf O O O Hf Hf O Hf O O Hf Hf O Hf O O Hf O O O O O O Hf O O Hf Hf Hf O O Hf Hf Hf O Hf O O O O O O O O O O O O O In O O O In O In In In O O Mg Mg O In", "tags": "0100001010110000100011001011011001110111011010101010100011111110001101102121212122212111221212222211221212211112222121111221121121112222111112211111111111111111111", "positions_angstrom": [[1.927, 1.31, 7.811], [8.143, 9.436, 12.879], [3.949, 4.829, 6.04], [0.362, 1.265, 5.69], [1.901, 1.433, 6.178], [4.692, 8.739, 5.556], [6.754, 6.912, 12.134], [2.369, 4.428, 6.17], [1.439, 1.871, 12.104], [0.579, 6.617, 7.614], [0.614, 6.873, 11.697], [4.363, 2.384, 14.614], [9.398, 4.539, 7.391], [5.057, 4.369, 8.24], [8.849, 8.543, 6.236], [2.846, 0.21, 5.664], [0.572, 9.33, 12.076], [0.757, 1.27, 8.927], [10.086, 7.746, 5.514], [2.122, 8.178, 6.035], [9.382, 0.926, 11.754], [8.876, 5.275, 11.769], [7.41, 8.107, 5.603], [7.438, 3.297, 8.616], [5.56, 3.091, 10.578], [5.612, 6.641, 6.849], [4.899, 7.911, 9.686], [2.6, 8.416, 10.69], [5.364, 5.053, 6.81], [0.881, 4.37, 11.954], [4.379, 2.79, 11.614], [6.166, 9.104, 7.674], [8.04, 3.655, 7.139], [3.066, 3.614, 11.072], [0.056, 5.239, 9.699], [9.054, 8.397, 9.38], [9.86, 1.13, 8.123], [0.488, 0.546, 11.915], [4.117, 1.216, 11.652], [0.832, 2.758, 9.691], [2.357, 2.89, 5.616], [8.327, 9.657, 10.115], [7.642, 6.158, 11.09], [6.804, 4.389, 6.329], [1.504, 3.106, 11.105], [1.598, 4.3, 7.625], [4.801, 9.171, 11.914], [5.981, 8.136, 6.366], [6.696, 0.614, 11.633], [1.528, 5.65, 5.415], [5.21, 0.099, 11.255], [9.491, 1.085, 6.536], [6.177, 3.996, 9.379], [8.904, 10.156, 6.084], [3.611, 9.394, 7.862], [0.962, 7.053, 6.096], [4.432, 3.328, 13.173], [0.155, 8.412, 9.611], [8.487, 7.101, 10.097], [0.91, 0.326, 10.224], [6.714, 5.3, 10.108], [8.143, 10.401, 11.556], [4.097, 7.866, 11.116], [8.875, 8.168, 7.81], [4.966, 9.235, 8.753], [0.256, 5.11, 8.129], [3.929, 6.488, 11.832], [10.391, 5.489, 11.272], [3.306, 9.262, 6.262], [1.045, 8.255, 10.927], [5.171, 0.041, 9.643], [8.444, 2.309, 6.316], [2.785, 5.898, 23.12], [1.01, 7.726, 17.465], [2.78, 0.649, 23.122], [8.0, 10.064, 17.863], [6.282, 8.338, 23.178], [2.778, -0.508, 19.489], [4.53, 0.688, 21.168], [2.841, 7.349, 19.121], [9.783, 4.527, 21.648], [4.533, 1.942, 22.752], [1.034, 7.19, 22.75], [8.497, 6.072, 15.742], [8.031, 7.191, 22.75], [9.881, 4.646, 15.593], [1.129, 6.146, 19.033], [9.845, 2.079, 18.889], [8.032, 0.691, 21.167], [1.033, 1.94, 22.751], [9.719, 3.598, 17.582], [2.783, 8.339, 23.182], [9.025, 7.382, 14.382], [1.034, 3.412, 21.362], [1.029, 0.69, 21.166], [2.783, 3.09, 23.18], [9.781, 5.895, 23.12], [8.03, 5.94, 21.165], [7.999, 2.45, 16.741], [2.721, 8.863, 17.747], [6.281, 5.897, 23.12], [9.783, 3.086, 23.173], [1.075, -0.154, 17.548], [2.785, 9.777, 21.653], [6.249, 8.901, 17.851], [6.282, 0.648, 23.122], [6.282, 4.527, 21.649], [2.795, 1.993, 18.811], [8.306, 7.473, 17.259], [8.072, 6.181, 19.095], [4.454, 0.923, 19.092], [8.032, 8.664, 21.362], [6.283, 9.777, 21.652], [9.783, 8.335, 23.173], [6.283, 3.089, 23.177], [1.074, 1.069, 19.151], [4.53, 5.938, 21.163], [6.315, 7.293, 19.059], [9.783, 7.322, 19.3], [6.04, 2.071, 18.656], [6.279, 4.743, 19.45], [4.532, 3.412, 21.363], [4.532, 7.189, 22.75], [4.567, -0.267, 17.418], [4.998, 0.959, 14.246], [8.033, 1.942, 22.751], [1.239, 0.694, 15.581], [6.25, 3.612, 17.46], [4.533, 8.662, 21.363], [2.83, 4.918, 19.576], [9.841, 8.881, 17.926], [4.474, 6.078, 19.051], [9.784, 9.777, 21.65], [1.036, 8.663, 21.364], [2.783, 4.526, 21.65], [8.032, 3.413, 21.361], [6.033, -0.54, 19.536], [2.766, 2.232, 15.06], [7.966, 4.858, 17.466], [4.767, 5.051, 17.337], [2.544, 9.635, 15.666], [9.783, 0.645, 23.123], [1.032, 5.938, 21.166], [0.512, 2.36, 16.44], [9.802, 10.009, 15.824], [6.663, 9.436, 15.638], [9.693, 4.757, 19.427], [0.99, 4.768, 17.593], [9.955, 9.086, 13.91], [9.965, -0.474, 19.554], [5.267, 3.078, 15.748], [4.782, 7.871, 14.328], [6.824, 7.924, 13.859], [6.662, 5.985, 15.099], [1.531, 4.108, 15.676], [4.578, 6.208, 15.574], [4.544, 9.724, 15.165], [2.872, 5.294, 14.693], [0.493, 0.449, 13.724], [8.148, 0.982, 19.236], [3.073, 5.13, 12.753], [4.474, 7.725, 17.19], [7.944, 0.554, 16.002]]}, "run_times": ["melt and quench of 2 cells with the learned potential PET-MAD, 64 runs (163 atoms): 2,043 to 5,865 s each on 4 vCPUs (AMD EPYC, Intel Xeon).", "r²SCAN relaxation, 128 runs (163 atoms): 87 to 713 s each on 16 vCPUs (AMD EPYC, Intel Xeon).", "HSE06 single point, 4 runs (163 atoms): 634 to 851 s each on 16 vCPUs (AMD EPYC, Intel Xeon)."]}